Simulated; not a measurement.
{"formula": "NaLuPo2", "space_group": "R-3m", "property": "relaxed structure and formation energy", "method": {"name": "r²SCAN+rVV10", "program": "our DFT code", "known_error": "On compounds with a large volume per atom in our tests, it missed measured formation enthalpies by 0.06 eV per atom and volumes by 1.7% on average."}, "notes": ["A learned potential took the relaxation's first steps, and DFT finished it. No distortion of lower symmetry was looked for, except any that an order of spins or orbitals brings, so the crystal may be unstable against one.", "The values with spin–orbit coupling rest on a further run, with no atom moved. All the others leave it out. In our tests on six compounds, our DFT code and VASP differed by 0.01 eV per atom on average in the coupling's effect on the formation energy.", "The hull is built from a list of measured and predicted phases of these elements, in the same method. Most of those were relaxed by a learned potential and then loosely by DFT, which in a few left the potential's cell as it was.", "Without spin–orbit coupling, which lowers free atoms of Tl, Pb, Bi and Po, the cohesive energy is too high.", "The density takes Po's mass number as 209.", "Nearly all the compounds of Po from which the hull is built are copies of like elements' compounds, so a missing competing phase is likelier than usual.", "Polonium has no stable isotope, so this crystal is radioactive.", "Without spin–orbit coupling, the gap in r²SCAN+rVV10 of a compound of Pb, Bi or Po can be far wider than the real one, as it is in PbTe and Bi₂Te₃.", "With spin–orbit coupling a gap in r²SCAN+rVV10 is usually too narrow, so it needn't be nearer the real one than the gap without."], "values": {"formation_energy_eV_per_atom": -1.193, "energy_above_hull_meV_per_atom": 0, "cohesive_energy_eV_per_atom": 3.85, "band_gap_eV": 1.32, "gap_is_direct": false, "least_direct_gap_eV": 2.11, "density_g_per_cm3": 7.91, "volume_Å3_per_atom": 32.33, "magnetic_order": "none", "formation_energy_with_spin_orbit_eV_per_atom": -1.087, "band_gap_with_spin_orbit_eV": 0.5, "least_direct_gap_with_spin_orbit_eV": 1.3, "dimensions_of_bonding": 3, "is_polar": false, "nearest_neighbours_Å": {"Lu–Po": 3.11, "Na–Po": 3.27}, "neighbours": {"Na": "6 Po at 3.27 Å [octahedron, angles 85 to 95°]", "Lu": "6 Po at 3.11 Å [octahedron]", "Po": "3 Lu at 3.11 Å and 3 Na at 3.27 Å"}, "lowest_mixture_of_other_formulas": [{"formula": "Lu2Po3", "space_group": "Fddd", "share_of_atoms": 0.625, "formation_energy_eV_per_atom": -1.201, "structure_is_by_analogy": true}, {"formula": "Na2Po", "space_group": "Fm-3m", "share_of_atoms": 0.375, "formation_energy_eV_per_atom": -0.943, "structure_is_by_analogy": true}], "energy_above_that_mixture_meV_per_atom": -88}, "structure": {"cell": {"a": 4.433, "c": 22.802}, "sites": [["Na", "3a", 0, 0, 0], ["Lu", "3b", 0, 0, 0.5], ["Po", "6c", 0, 0, 0.2444]], "relaxed_in": "r²SCAN+rVV10", "before_relaxation": {"source": "a guess, made by putting other elements into another crystal's structure, with its cell estimated from like compounds, by learned potentials and a fit to DFT's volumes", "space_group": "R-3m", "cell": {"a": 4.446, "c": 22.935}, "sites": [["Na", "3a", 0, 0, 0], ["Lu", "3b", 0, 0, 0.5], ["Po", "6c", 0, 0, 0.2441]]}}, "notes_on_the_results": {"notes": ["The formation energy is relative to bcc Na, hcp Lu (ferromagnetic in r²SCAN+rVV10, unlike the real metal; the moments lower that metal by about 25 meV per Lu atom) and simple cubic Po.", "Another structure of this formula, one built by analogy with a form of NaPrTe₂, in space group Fd-3m, lies 6 meV per atom above the crystal.", "The relaxed crystal is itself among the listed phases, one built by analogy with a form of NaSmTe₂.", "No moments survive from a start with parallel spins.", "The band gap is indirect, from Γ to the zone-boundary point k = (0, 0.5, 1). The least direct gap lies at Γ. Here k is in the reciprocal axes of the conventional cell."]}, "run_times": {"relaxation_and_ground_state": ["The learned potential PET-MAD, first guess at the structure, which DFT may not use (4 atoms): 11 s on 4 vCPUs (AMD EPYC).", "Our DFT code, r²SCAN+rVV10 single point, 3 runs (4 atoms): from 13 s (49 k-points) to 36 s (75 k-points, spin-polarised) on 4 vCPUs (Intel Xeon), summing to 82 s.", "Our DFT code, r²SCAN+rVV10 relaxation (4 atoms, 75 k-points, 4 steps): 40 s on 4 vCPUs (Intel Xeon).", "Our DFT code, r²SCAN+rVV10 single point with band energies, 2 runs (4 atoms, 75 k-points): 21 s (bands at 8 k-points) and 25 s (bands at 69 k-points) on 4 vCPUs (Intel Xeon).", "Our DFT code, r²SCAN+rVV10+SOC single point with band energies (4 atoms, 49 k-points, bands at 9 k-points): 51 s on 4 vCPUs (Intel Xeon).", "Our DFT code, r²SCAN+rVV10+SOC single point with band energies (4 atoms, 49 k-points, with a search for the band edges over many further k-points): 66 s on 16 vCPUs (Intel Xeon).", "Together these used 33 vCPU-minutes."]}}